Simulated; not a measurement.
{"formula": "Zr6SnSb2", "space_group": "P-62m", "property": "electric field gradients and quadrupole couplings", "method": {"name": "r²SCAN", "program": "dft", "known_error": "In our tests on 74 crystals, 83 quadrupole couplings of various elements lay typically 10% from the measured ones, and within 25% four times in five, though small ones can be far off."}, "notes": ["The gradients are for atoms at rest. Vzz is the tensor's principal value of largest size. A coupling is the size of eQVzz/h, for the isotope's tabulated quadrupole moment Q (Stone, IAEA, INDC(NDS)-0833, 2021). A site's number counts its element's sites in the structure's order.", "Spin–orbit coupling is left out, which can move the gradients at and beside Sn and Sb. In our tests it moved some heavy elements' by next to nothing, and Bi's in Bi₂Se₃ by over half."], "caution": "Some of these results are doubtful; see the notes after them.", "values": {"sites": {"Zr1": {"Vzz_1e21_V_per_m2": -6.74, "asymmetry": 0.58, "isotope": "91Zr", "quadrupole_coupling_size_MHz": 28.7, "highest_NQR_line_MHz": 8.14}, "Zr2": {"Vzz_1e21_V_per_m2": -1.35, "asymmetry": 0.36, "isotope": "91Zr", "quadrupole_coupling_size_MHz": 5.76, "highest_NQR_line_MHz": 1.69}, "Sn": {"Vzz_1e21_V_per_m2": -10.3, "asymmetry": 0.0}, "Sb": {"Vzz_1e21_V_per_m2": 5.32, "asymmetry": 0.0, "Vzz_axis": "along c", "isotope": "121Sb", "quadrupole_coupling_size_MHz": 69.9, "highest_NQR_line_MHz": 21.0}}}, "structure": {"cell": {"a": 7.681, "c": 4.041}, "sites": [["Zr", "3f", 0.407, 0, 0], ["Zr", "3g", 0.7441, 0, 0.5], ["Sn", "1a", 0, 0, 0], ["Sb", "2d", "1/3", "2/3", 0.5]], "relaxed_in": "r²SCAN", "starting_structure": "a calculated one from the Open Quantum Materials Database"}, "ground_state": {"method": "r²SCAN", "program": "dft", "energy_above_hull_meV_per_atom": 23, "magnetic_order": "none"}, "notes_on_the_results": {"notes": ["By Löwdin's projections, Sb's p orbital along the axis of Vzz holds 1.25 electrons, and the two across it 1.27 each on average. These counts move charge from anions to cations, so they compare only between sites with like neighbours, and to about 0.03 electron. In our tests an imbalance of under 0.2 electron followed the gradient poorly.", "At Zr1, Zr2 and Sn, a coarser mesh of k-points may change the gradient by up to a quarter, or by 0.04 × 10²¹ V/m² where it is small."]}, "run_times": {"this_property": ["r²SCAN single point with electric field gradients (9 atoms, 2,420 k-points): 20 s on 16 vCPUs (AMD EPYC).", "r²SCAN single point with electric field gradients (9 atoms, 1,296 k-points): 44 s on 4 vCPUs (AMD EPYC).", "r²SCAN single point (9 atoms, 588 k-points): 32 s on 4 vCPUs (AMD EPYC).", "Together these used 10 vCPU-minutes."]}}